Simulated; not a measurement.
{"material": "Hf0.5Zr0.5O2 with Mg on 3.12% of the cation sites and compensating vacancies on 1.56% of the O sites, as a (001) film at +1% biaxial strain", "wanted": "its permittivity, stiffness and piezoelectric constants", "series": ["Hf0.5Zr0.5O2 with 1 X on cation sites and 1 anion vacancy, in a cell of 32 formula units, as a (001) film at +1% strain: the element X changes", "Hf0.5Zr0.5O2 with 1 Mg on cation sites and 1 anion vacancy, in a cell of 32 formula units, as a (001) film: the strain changes", "Fluorite oxides with 1 Mg on cation sites and 1 anion vacancy, in a cell of 32 formula units, as a (001) film at +1% strain: the host changes"], "method": "Plane-wave PAW DFT in our DFT code, at 0 K, in a neutral periodic cell of 32 formula units, Zr16Hf15MgO63, with a smooth cutoff centred at 570 eV (510 in HSE06). Structures were searched with the learned potential PET-MAD, and relaxed on the forces of r²SCAN+rVV10. The cations are in one fixed quasi-random arrangement. Vacancies and guest anions are on the lowest sites that a search of each stress-free phase found. The search for the tetragonal phase leans against forms in which Hf and Zr lose their eighth bond, so such a form can lie lower. The film is a bulk cell with no surfaces, whose plane is held at this strain from the same composition's stress-free polar phase (positive is tensile). It can stretch and shear out of that plane. The other phases are clamped to that plane, each in the lowest of the orientations that fit it best. One that wasn't found may last in an orientation that fits less well. Values in r²SCAN, PBEsol and LDA are each relaxed again in that functional, on its own lattice. Gaps are between the last filled and the first empty level on four k-points that include Γ, after a search for lower electronic states, and HSE06's are on the r²SCAN+rVV10 structures. Optical permittivities and Born charges are by perturbation theory, on k-points that our DFT code refines. The ions' harmonic response, the stiffness and the Berry phases are by finite differences on the k-point (¼, ¼, ¼).", "definitions": "Permittivities are relative and at fixed strain, stiffnesses are at fixed field, and piezoelectric constants are the proper ones. All are those of one domain, with no part from moving walls, hopping defects or a change of phase. Axes 1, 2 and 3 are x, y and z, which lie along or near each cell's a, b and c. In the polar phase a is the long axis, and c points along the polarisation as counted from the fluorite structure. The tetragonal phase has a cell like the fluorite's, and its fourfold axis is that of its largest shift, which is usually a. d33f is along the normal of the film, with the plane across it clamped. A mean is a third of the trace. Stiffnesses are the slopes of the stress in the strained state, and C13 is that of σ3. The effective polar frequency is that at which one vibration with all the Born charges' strength would give the ions' part of the permittivity. The shifts are means along axis 3, for a field or a strain along it, and linearity is tested only there. Coordinations are Hoppe's effective ones.", "known_errors": ["Mean errors of r²SCAN+rVV10 against measurements at room temperature, with marks that were set beforehand: monoclinic and polar fluorites' static permittivity, 17% on 4 values (mark 25%); bulk yttria-stabilised zirconia's static permittivity, 21% on 4 values (mark 20%) and 44% on 1 change with doping, which misses; doped tetragonal and cubic films' static permittivity, 41% on 6 values (mark 25%), which misses; yttria-stabilised zirconia's optical permittivity, 9% on 1 value (mark 10%).", "For HfO2 and its alloys alone, the sizes were off by these amounts: static permittivity −31 to +145% (8 values).", "For ZrO2 and its alloys alone, the sizes were off by these amounts: static permittivity −11 to +27% (6 values); optical permittivity +9% (1 value).", "Laboratories differ by up to about half on these permittivities. Stiffnesses, piezoelectric constants, strained films and uncompensated vacancies weren't checked against measurements.", "Against denser k-meshes, in one or two doped cells, the semilocal permittivities, stiffnesses and e33 moved by 0.2% at most, and the shears' e by under 2%, but the one k-point splits tetragonal HfO2's two equal principal values by up to 6%.", "In 16 polar cells VASP, along our DFT code's patterns of shifts, differed on average by 2.9% in the ions' part of ε33, 3.7% in e33 and 0.6% in C33.", "In 3 doped hafnias, the standard deviation between two or three quasi-random arrangements was 0 to 2% in the monoclinic phase's mean static permittivity, 1 to 5% in the polar one's, 18 to 39% in the tetragonal one's and 7 to 43% in e33.", "In 5 doped zirconias, the standard deviation between two or three quasi-random arrangements was 0 to 1% in the monoclinic phase's mean static permittivity, 1 to 10% in the polar one's, 2 to 7% in the tetragonal one's and 3 to 32% in e33."], "doubts": ["Some of these results are doubtful; see the notes after them."], "phases": {"polar orthorhombic (Pca2₁)": {"mean_static_permittivity": {"r²SCAN+rVV10": 23.8, "r²SCAN": 24.7, "PBEsol": 25.2, "LDA": 23.6}, "static_permittivity_normal_to_the_film": {"r²SCAN+rVV10": 25.2, "r²SCAN": 26.1, "PBEsol": 26.1, "LDA": 24.4}, "static_permittivity_11_22_33": {"r²SCAN+rVV10": [20.4, 25.8, 25.2], "r²SCAN": [20.8, 27.0, 26.1], "PBEsol": [21.7, 27.8, 26.1], "LDA": [20.6, 25.8, 24.4]}, "mean_optical_permittivity": {"r²SCAN+rVV10": 4.82, "r²SCAN": 4.79, "PBEsol": 5.24, "LDA": 5.25}, "e33_C_per_m2": {"r²SCAN+rVV10": -1.66, "r²SCAN": -1.56, "PBEsol": -1.59, "LDA": -1.73}, "e31_C_per_m2": {"r²SCAN+rVV10": -2.01, "r²SCAN": -2.39, "PBEsol": -1.94, "LDA": -1.47}, "e32_C_per_m2": {"r²SCAN+rVV10": -1.69, "r²SCAN": -1.74, "PBEsol": -1.63, "LDA": -1.53}, "e15_C_per_m2": {"r²SCAN+rVV10": -0.36, "r²SCAN": -0.43, "PBEsol": -0.36, "LDA": -0.27}, "e24_C_per_m2": {"r²SCAN+rVV10": 0.59, "r²SCAN": 0.57, "PBEsol": 0.62, "LDA": 0.66}, "d33f_pm_per_V": {"r²SCAN+rVV10": -4.47, "r²SCAN": -4.2, "PBEsol": -4.47, "LDA": -4.71}, "C11_C22_C33_GPa": {"r²SCAN+rVV10": [324, 379, 372], "r²SCAN": [293, 375, 373], "PBEsol": [313, 363, 357], "LDA": [356, 383, 369]}, "C23_C13_C12_GPa": {"r²SCAN+rVV10": [118, 94, 114], "r²SCAN": [116, 83, 100], "PBEsol": [116, 95, 112], "LDA": [125, 114, 134]}, "C44_C55_C66_GPa": {"r²SCAN+rVV10": [84, 77, 112], "r²SCAN": [82, 70, 107], "PBEsol": [78, 72, 106], "LDA": [83, 82, 117]}, "gap_eV": {"r²SCAN+rVV10": 4.07, "r²SCAN": 4.15, "PBEsol": 3.66, "LDA": 3.62, "HSE06": 5.23}, "lattice_constants_A": {"r²SCAN+rVV10": [5.294, 5.088, 5.045], "r²SCAN": [5.31, 5.1, 5.061], "PBEsol": [5.286, 5.083, 5.037], "LDA": [5.24, 5.046, 4.993]}, "what_explains_them_in_r²SCAN+rVV10": {"angles_deg": [89.8, 90.1, 90.0], "volume_per_cation_site_A3": 33.97, "density_g_per_cm3": 7.895, "by_element": {"Mg": {"coordination": 5.3, "bond_A": 2.102, "bader_charge_e": 1.77, "mean_born_charge_e": 2.25, "shift_against_O_pm_per_MV_per_cm": 1.13, "shift_against_O_pm_per_percent_of_strain": -2.42}, "Hf": {"coordination": 6.7, "bond_A": 2.134, "bader_charge_e": 2.73, "mean_born_charge_e": 5.21, "shift_against_O_pm_per_MV_per_cm": 0.82, "shift_against_O_pm_per_percent_of_strain": -1.13}, "Zr": {"coordination": 6.6, "bond_A": 2.149, "bader_charge_e": 2.69, "mean_born_charge_e": 5.29, "shift_against_O_pm_per_MV_per_cm": 0.89, "shift_against_O_pm_per_percent_of_strain": -1.19}, "O": {"coordination": 3.4, "bond_A": 2.141, "bader_charge_e": -1.36, "mean_born_charge_e": -2.62}}, "mean_stress_in_the_plane_GPa": 4.3, "anions'_mean_polar_shift_A": 0.263, "vacancies'_and_guest_anions'_sites": [{"what": "anion vacancy", "bonded_sites": ["Hf", "Mg", "Zr"], "nearest_dopant_A": 2.0}], "effective_polar_frequency_per_cm": 296, "ions'_part_of_the_permittivity_33": {"linear": 20.5, "between fields of ±1 MV/cm": 20.5}, "with_the_ions_clamped": {"e33_C_per_m2": 0.58, "C33_GPa": 424}, "ions'_part_of_e33_C_per_m2": {"linear": -2.24, "between strains of ±0.5%": -2.24}}}, "tetragonal (P4₂/nmc)": {"orientation": "It has its fourfold axis in the film's plane.", "mean_static_permittivity": {"r²SCAN+rVV10": 41.0, "r²SCAN": 40.8, "PBEsol": 40.9, "LDA": 38.6}, "static_permittivity_normal_to_the_film": {"r²SCAN+rVV10": 52.1, "r²SCAN": 51.7, "PBEsol": 51.6, "LDA": 47.7}, "static_permittivity's_principal_values": {"r²SCAN+rVV10": [19.3, 48.0, 55.6], "r²SCAN": [19.5, 49.7, 53.2], "PBEsol": [20.8, 48.8, 53.2], "LDA": [20.6, 42.2, 52.9]}, "mean_optical_permittivity": {"r²SCAN+rVV10": 4.82, "r²SCAN": 4.79, "PBEsol": 5.24, "LDA": 5.25}, "gap_eV": {"r²SCAN+rVV10": 4.45, "r²SCAN": 4.48, "PBEsol": 3.97, "LDA": 3.98, "HSE06": 5.59}, "lattice_constants_A": {"r²SCAN+rVV10": [5.294, 5.088, 5.049], "r²SCAN": [5.31, 5.1, 5.063], "PBEsol": [5.286, 5.083, 5.042], "LDA": [5.24, 5.046, 4.999]}, "share_of_Hf_and_Zr_with_eight_bonds_of_those_that_vacancies_allow": {"r²SCAN+rVV10": 0.55, "r²SCAN": 0.48, "PBEsol": 0.48, "LDA": 0.52}, "what_explains_them_in_r²SCAN+rVV10": {"angles_deg": [88.7, 89.6, 90.0], "volume_per_cation_site_A3": 33.99, "density_g_per_cm3": 7.891, "by_element": {"Mg": {"coordination": 4.5, "bond_A": 2.06, "bader_charge_e": 1.77, "mean_born_charge_e": 2.26, "shift_against_O_pm_per_MV_per_cm": 2.33}, "Hf": {"coordination": 6.3, "bond_A": 2.126, "bader_charge_e": 2.73, "mean_born_charge_e": 5.21, "shift_against_O_pm_per_MV_per_cm": 1.99}, "Zr": {"coordination": 6.3, "bond_A": 2.145, "bader_charge_e": 2.69, "mean_born_charge_e": 5.33, "shift_against_O_pm_per_MV_per_cm": 2.26}, "O": {"coordination": 3.2, "bond_A": 2.135, "bader_charge_e": -1.36, "mean_born_charge_e": -2.63}}, "mean_stress_in_the_plane_GPa": 4.5, "anions'_mean_tetragonal_shift_along_a_b_c_A": [0.3, 0.01, 0.0], "vacancies'_and_guest_anions'_sites": [{"what": "anion vacancy", "bonded_sites": ["Hf", "Hf", "Mg", "Zr"], "nearest_dopant_A": 2.1}], "effective_polar_frequency_per_cm": 214, "ions'_part_of_the_permittivity_33": {"linear": 47.2, "between fields of ±1 MV/cm": 48.5}}}, "monoclinic (P2₁/c)": {"orientation": "It has its long axis (when stress-free) along the film's normal and its twofold axis in the film's plane.", "mean_static_permittivity": {"r²SCAN+rVV10": 18.8, "r²SCAN": 19.4, "PBEsol": 19.9, "LDA": 18.7}, "static_permittivity_normal_to_the_film": {"r²SCAN+rVV10": 15.7, "r²SCAN": 16.3, "PBEsol": 16.5, "LDA": 15.5}, "static_permittivity's_principal_values": {"r²SCAN+rVV10": [15.4, 20.4, 20.7], "r²SCAN": [16.0, 21.0, 21.2], "PBEsol": [16.2, 21.5, 21.8], "LDA": [15.3, 20.1, 20.8]}, "mean_optical_permittivity": {"r²SCAN+rVV10": 4.69, "r²SCAN": 4.66, "PBEsol": 5.08, "LDA": 5.08}, "gap_eV": {"r²SCAN+rVV10": 4.32, "r²SCAN": 4.31, "PBEsol": 3.75, "LDA": 3.76, "HSE06": 5.42}, "lattice_constants_A": {"r²SCAN+rVV10": [5.294, 5.088, 5.229], "r²SCAN": [5.31, 5.1, 5.259], "PBEsol": [5.286, 5.083, 5.239], "LDA": [5.24, 5.046, 5.192]}, "what_explains_them_in_r²SCAN+rVV10": {"angles_deg": [99.1, 90.0, 90.0], "volume_per_cation_site_A3": 34.77, "density_g_per_cm3": 7.714, "by_element": {"Mg": {"coordination": 5.7, "bond_A": 2.128, "bader_charge_e": 1.77, "mean_born_charge_e": 2.26, "shift_against_O_pm_per_MV_per_cm": 0.63}, "Hf": {"coordination": 6.7, "bond_A": 2.131, "bader_charge_e": 2.72, "mean_born_charge_e": 5.14, "shift_against_O_pm_per_MV_per_cm": 0.43}, "Zr": {"coordination": 6.7, "bond_A": 2.143, "bader_charge_e": 2.68, "mean_born_charge_e": 5.22, "shift_against_O_pm_per_MV_per_cm": 0.47}, "O": {"coordination": 3.4, "bond_A": 2.138, "bader_charge_e": -1.36, "mean_born_charge_e": -2.58}}, "mean_stress_in_the_plane_GPa": 3.1, "vacancies'_and_guest_anions'_sites": [{"what": "anion vacancy", "bonded_sites": ["Hf", "Mg", "Zr"], "nearest_dopant_A": 2.1}], "effective_polar_frequency_per_cm": 338, "ions'_part_of_the_permittivity_33": {"linear": 11.3, "between fields of ±1 MV/cm": 11.3}}}}, "changes": {"from": "Hf0.5Zr0.5O2 with Mg on 3.12% of the cation sites and compensating vacancies on 1.56% of the O sites, as a (001) film at 0% biaxial strain", "the polar phase's static permittivity normal to the film": {"r²SCAN+rVV10": 0.7, "r²SCAN": 0.8, "PBEsol": 0.7, "LDA": 0.4, "methods_agree_on_the_sign": "yes"}, "the polar phase's e33, in C/m²": {"r²SCAN+rVV10": -0.32, "r²SCAN": -0.35, "PBEsol": -0.32, "LDA": -0.29, "methods_agree_on_the_sign": "yes"}, "the polar phase's d33 with its plane clamped, in pm/V": {"r²SCAN+rVV10": -1.04, "r²SCAN": -1.09, "PBEsol": -1.07, "LDA": -0.99, "methods_agree_on_the_sign": "yes"}, "the tetragonal phase's static permittivity normal to the film, with its fourfold axis in the film's plane": {"r²SCAN+rVV10": -44.2, "r²SCAN": -88.8, "PBEsol": -47.7, "LDA": -19.2, "methods_agree_on_the_sign": "yes", "note": "In at least one method the other case's tetragonal cell is stable only as it's held."}, "the monoclinic phase's static permittivity normal to the film, with its long axis (when stress-free) along the film's normal and its twofold axis in the film's plane": {"r²SCAN+rVV10": 0.3, "r²SCAN": 0.5, "PBEsol": 0.4, "LDA": 0.3, "methods_agree_on_the_sign": "yes"}}, "r²SCAN+rVV10_structure_of_the_polar_phase": {"cell_A": [[10.588, 0.0, 0.0], [0.0, 10.177, 0.0], [-0.014, 0.03, 10.09]], "fractional_positions": {"Mg": "0.9677 0.9712 0.9834", "Hf": "0.9839 0.9914 0.5024; 0.0152 0.7611 0.2493; 0.9829 0.4960 0.5038; 0.0146 0.2558 0.7496; 0.7340 0.7598 0.4999; 0.7327 0.2571 0.5007; 0.5167 0.7581 0.7492; 0.5158 0.7600 0.2516; 0.4894 0.4952 0.9980; 0.4839 0.4926 0.4982; 0.5180 0.2589 0.7490; 0.2628 0.9895 0.2522; 0.2315 0.7608 0.0021; 0.2330 0.7591 0.5009; 0.2526 0.2635 0.9893", "Zr": "0.0141 0.7599 0.7531; 0.9864 0.4886 0.9988; 0.0101 0.2653 0.2673; 0.7675 0.9927 0.7499; 0.7716 0.9915 0.2458; 0.7354 0.7578 0.0021; 0.7652 0.4909 0.7517; 0.7652 0.4948 0.2495; 0.7385 0.2530 0.0022; 0.4838 0.9901 0.0008; 0.4836 0.9903 0.5016; 0.5168 0.2572 0.2506; 0.2607 0.9893 0.7559; 0.2649 0.4969 0.7467; 0.2653 0.4944 0.2460; 0.2364 0.2572 0.5001", "O": "0.8597 0.8505 0.8695; 0.8848 0.8557 0.6220; 0.8662 0.8579 0.3753; 0.8806 0.8457 0.1253; 0.9345 0.5873 0.8212; 0.8175 0.5923 0.5711; 0.9334 0.5921 0.3230; 0.8163 0.5851 0.0671; 0.8672 0.3527 0.8758; 0.8851 0.3563 0.6254; 0.8639 0.3585 0.3788; 0.8911 0.3549 0.1280; 0.9313 0.0906 0.8125; 0.8159 0.0901 0.5667; 0.9359 0.0914 0.3242; 0.8344 0.0950 0.0746; 0.6114 0.8922 0.8756; 0.6347 0.8909 0.6253; 0.6143 0.8918 0.3760; 0.6341 0.8940 0.1257; 0.6808 0.6569 0.8208; 0.5674 0.6583 0.5697; 0.6829 0.6603 0.3212; 0.5669 0.6585 0.0750; 0.6158 0.3925 0.8747; 0.6352 0.3921 0.6244; 0.6141 0.3930 0.3758; 0.6392 0.3908 0.1244; 0.6803 0.1578 0.8226; 0.5672 0.1581 0.5725; 0.6851 0.1594 0.3209; 0.5689 0.1553 0.0728; 0.3637 0.8561 0.8769; 0.3832 0.8554 0.6270; 0.3644 0.8552 0.3761; 0.3847 0.8569 0.1265; 0.4342 0.5927 0.8205; 0.3184 0.5919 0.5685; 0.4327 0.5906 0.3187; 0.3163 0.5875 0.0667; 0.3708 0.3606 0.8691; 0.3875 0.3566 0.6217; 0.3629 0.3582 0.3709; 0.3923 0.3583 0.1192; 0.4271 0.0973 0.8268; 0.3156 0.0908 0.5747; 0.4308 0.0909 0.3223; 0.3057 0.0926 0.0740; 0.1139 0.8884 0.8790; 0.1334 0.8937 0.6265; 0.1144 0.8928 0.3786; 0.1374 0.8880 0.1311; 0.1827 0.6584 0.8237; 0.0699 0.6580 0.5734; 0.1844 0.6591 0.3230; 0.0717 0.6485 0.0789; 0.1196 0.3917 0.8757; 0.1357 0.3920 0.6247; 0.1132 0.3984 0.3765; 0.1367 0.3576 0.1236; 0.1768 0.1564 0.8326; 0.0668 0.1597 0.5707; 0.1783 0.1572 0.3193"}}, "notes_on_the_results": {"doubts": ["In every method the tetragonal cell has distorted with the cell's own period, and only 48 to 55% of the Hf and Zr that could have eight bonds keep them. That can halve its permittivity."]}, "run_times": ["one phase's search with PET-MAD, and its r²SCAN+rVV10 relaxations in our DFT code, 6 runs (95 atoms): 523 to 2,620 s each on 4 vCPUs (AMD EPYC).", "one phase's r²SCAN+rVV10 relaxations in our DFT code as a clamped film, with starts and steps from PET-MAD, 3 runs (95 atoms): 216 to 609 s each on 8 vCPUs (AMD EPYC 9755, Intel Xeon).", "r²SCAN+rVV10 relaxations and responses to fields and strains, for 3 phases, in our DFT code (95 atoms): 7,581 s on 16 vCPUs (Intel Xeon).", "the phases relaxed again in r²SCAN, in our DFT code, with steps from PET-MAD (95 atoms): 311 s on 8 vCPUs (Intel Xeon).", "r²SCAN relaxations and responses to fields and strains, for 3 phases, in our DFT code (95 atoms): 3,754 s on 16 vCPUs (Intel Xeon).", "the phases relaxed again in PBEsol, in our DFT code, with steps from PET-MAD (95 atoms): 409 s on 8 vCPUs (Intel Xeon).", "PBEsol relaxations and responses to fields and strains, for 3 phases, in our DFT code (95 atoms): 2,312 s on 16 vCPUs (Intel Xeon).", "the phases relaxed again in LDA, in our DFT code, with steps from PET-MAD (95 atoms): 157 s on 8 vCPUs (AMD EPYC).", "LDA relaxations and responses to fields and strains, for 3 phases, in our DFT code (95 atoms): 3,188 s on 16 vCPUs (Intel Xeon).", "HSE06 single points in our DFT code, with a search for lower electronic states (95 atoms): 1,084 s on 16 vCPUs (AMD EPYC)."]}